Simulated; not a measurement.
{"formula": "V6FeRu", "space_group": "Pm-3", "property": "magnetic ordering temperature, exchange couplings and magnons", "method": {"name": "r²SCAN linear response, with a classical Monte Carlo", "program": "The DFT code and UppASD 6.0.2"}, "notes": ["The spins are turned slightly, with all the electrons free to relax, and the energy is mapped on E = −Σ J e·e over pairs of unit vectors, so a positive J favours parallel spins.", "The Curie–Weiss temperature is much rougher than an ordering temperature, and can have the wrong sign where couplings compete.", "A coupling's neighbours are the number of such pairs that an atom of its first site has, on average.", "The remaining notes are on the crystal's structure and ground state.", "r²SCAN puts the magnetic metals Cr, Fe and Co too low in energy beside many of their compounds, so one that has been made can seem unstable, most of all where that element is among its competing phases.", "r²SCAN can give a metal moments that are too large, or that the real one lacks, and can choose the wrong order."], "caution": "Some of these results are doubtful; see the notes after them.", "values": {"neel_temperature_K": 183, "mean_field_temperature_K": 284, "curie_weiss_temperature_K": -538, "model_keeps_the_order": true, "magnon_bandwidth_meV": 86, "mean_spins_by_hirshfeld_partitioning_μB": {"Fe": 1.92}, "chief_couplings": [{"pair": "Fe–Fe", "distance_Å": 4.7, "neighbours": 6, "spins": "opposed", "J_meV": -14.7}, {"pair": "Fe–Fe", "distance_Å": 6.65, "neighbours": 12, "spins": "parallel", "J_meV": -2.3}, {"pair": "Fe–Fe", "distance_Å": 8.14, "neighbours": 8, "spins": "opposed", "J_meV": -3.9}, {"pair": "Fe–Fe", "distance_Å": 9.4, "neighbours": 6, "spins": "parallel", "J_meV": -2.4}, {"pair": "Fe–Fe", "distance_Å": 10.51, "neighbours": 12, "spins": "opposed", "J_meV": 1.1}, {"pair": "Fe–Fe", "distance_Å": 10.51, "neighbours": 12, "spins": "opposed", "J_meV": -0.4}, {"pair": "Fe–Fe", "distance_Å": 11.51, "neighbours": 24, "spins": "parallel", "J_meV": 0.34}]}, "structure": {"cell": {"a": 4.701}, "sites": [["V", "6f", 0.2472, 0, 0.5], ["Fe", "1a", 0, 0, 0], ["Ru", "1b", 0.5, 0.5, 0.5]], "relaxed_in": "r²SCAN", "starting_structure": "a calculated one from the Alexandria database"}, "ground_state": {"method": "r²SCAN", "program": "dft", "energy_above_hull_meV_per_atom": 40, "magnetic_order": "antiferromagnetic"}, "notes_on_the_results": {"notes": ["In this calculation it is a metal. The spins of Fe are given the atoms' own moments, by Hirshfeld's partitioning, since the DFT code's figure for the moment that turns with each is much smaller, or of the other sign. The magnons depend on that choice, and are rough.", "All of one atom's couplings add up to: Fe +73.3 meV. In such a sum each counts as positive where it favours this order. The model fades them out between 12 and 24 Å, and each sum is of the faded ones, though the chief couplings are given whole. In the model, parallel spins lie 106 meV per spin above this order, with the structure held.", "In the model this order is stable against every small turn, so no spiral, canting or other order lies lower.", "Couplings that oppose this order cancel 46% of those that favour it. The Monte Carlo's figure is sensitive to errors in that share.", "The magnons are from linear spin-wave theory without anisotropy, and long waves travel at 29 km/s. But the long waves depend too much on distant couplings for that to be given as a value. The higher magnons would be broadened by the electrons' spin flips.", "The response is on a k-mesh of 432 points, with a smearing of 0.1 eV.", "A metal's distant couplings converge slowly. In our test on 142 metals of up to 16 atoms, by the force theorem, a k-mesh 1.5 times as fine, with the couplings faded out by 36 Å, changed the mean-field temperature by a median 1%. It changed those stiffnesses and magnon speeds that we would give as values by a median 3%, and one in ten by over 14%, and it reversed the order's stability against small turns in 9 of the metals."]}, "run_times": {"this_property": ["r²SCAN single point (16 atoms, 4×4×4 k-mesh, spin-polarised, light settings): 9 s on 4 vCPUs (AMD EPYC).", "r²SCAN single point with exchange couplings (16 atoms, 432 k-points, spin-polarised): 17 min on 8 vCPUs (Intel Xeon).", "UppASD, classical Heisenberg Monte Carlo temperature scan with the model's ground state and spin waves (2 spins and 586 couplings per cell, supercells of some thousands of spins): 3.9 min on 2 vCPUs (AMD EPYC).", "Together these used 2.4 vCPU-hours."]}}